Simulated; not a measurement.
{"formula": "CaTe", "space_group": "P6_3/mmc", "property": "electric field gradients and quadrupole couplings", "method": {"name": "r²SCAN+rVV10", "program": "dft", "known_error": "In our tests on 74 crystals, 83 quadrupole couplings of various elements lay typically 10% from the measured ones, and within 25% four times in five, though small ones can be far off."}, "notes": ["The gradients are for atoms at rest. Vzz is the tensor's principal value of largest size. A coupling is the size of eQVzz/h, for the isotope's tabulated quadrupole moment Q (Stone, IAEA, INDC(NDS)-0833, 2021).", "Spin–orbit coupling is left out, which can move the gradients at and beside Te. In our tests it moved some heavy elements' by next to nothing, and Bi's in Bi₂Se₃ by over half.", "The remaining notes are on the crystal's structure and ground state.", "The gap in r²SCAN+rVV10 is typically 20 to 30% too narrow, by our tests.", "With spin–orbit coupling a gap in r²SCAN+rVV10 is usually too narrow, so it needn't be nearer the real one than the gap without."], "structure": {"cell": {"a": 4.43, "c": 7.601}, "sites": [["Ca", "2a", 0, 0, 0], ["Te", "2c", "1/3", "2/3", 0.25]], "relaxed_in": "r²SCAN+rVV10", "starting_structure": "a calculated one from the Alexandria database"}, "values": {"sites": {"Ca": {"Vzz_1e21_V_per_m2": -0.6, "asymmetry": 0.0, "Vzz_axis": "along c", "isotope": "43Ca", "quadrupole_coupling_size_MHz": 0.592, "highest_NQR_line_MHz": 0.127}, "Te": {"Vzz_1e21_V_per_m2": 3.01, "asymmetry": 0.0}}}, "ground_state": {"method": "r²SCAN+rVV10", "program": "dft", "energy_above_hull_meV_per_atom": 42, "magnetic_order": "none"}, "notes_on_the_results": {"notes": ["The remaining notes are on the crystal's structure and ground state.", "The crystal lies 42 meV per atom above another structure of this formula, a measured one (COD 9008608) in space group Fm-3m."]}, "run_times": {"this_property": ["r²SCAN+rVV10 single point with electric field gradients (4 atoms, 405 k-points): 5 s on 4 vCPUs (AMD EPYC)."]}}